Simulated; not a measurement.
{"material": "Sc2AlSi2", "space_group": "P4/mbm (127)", "method": "Plane-wave PAW DFT in our DFT code, on a perfect, fully ordered crystal, which may really be disordered, or stable only at another pressure or temperature. The main method, r²SCAN, relaxed it at 0 K within its space group, and searched its primitive cell for a lower electronic or magnetic state. Its Fermi surface is in r²SCAN, PBEsol, LAK (the meta-GGA of Lebeda, Aschebrock and Kümmel) and HSE06, all from that structure and any moments, with no further search. Spin–orbit coupling is left out unless it's named. The interpolated bands were cut into sheets at a row of energies, for a thermal mean at 295 K, and Chambers's formula was summed over the electrons' semiclassical orbits on them, without magnetic breakdown. Except in any section on phonons, the scattering isn't calculated. Every state is assumed to have either the same mean free path λ or the same relaxation time, whose size then cancels from the weak-field Hall coefficient.", "definitions": "The Hall tensor R is that of E = (R B) × J, and is negative for electrons. Its mean is a third of its trace. The Hall density is 1/|eR|, from that mean, and counts the carriers only for a single round pocket. ρλ is the resistivity times an equal path, and its mean is that of the mean conductivity. The Hall mobility is the size of the mean R over the mean resistivity, so in an anisotropic metal it mixes directions. It's left out where the anisotropy is extreme, or puts it above the mobility for every choice of axes. The ballistic conductance is per area of the named plane. x lies along a, y in the plane of a and b, and z at right angles to both.", "tests": "Our tests, as shares of a Hall tensor's largest component (or of 0.5e-10 m³/C, if that is more), for assumed scattering: in the main method, finer meshes and sheets moved about 4,000 metals' tensors at 0 K by a median 0.3%, about one in 100 by over 10%, and the worst by 56%. Our own sum over the triangles stands in for the orbits where the usual sheets failed, where ρλ differs over tenfold between directions, or where the tensors at 0 and 295 K lie very far apart. In PBEsol, VASP with BoltzTraP2 repeated 131 cells of up to 8 atoms within a median 2.5% for equal paths and 5% for equal times, though a tenth were over about 20% off, and the worst 73%. The finer settings moved the mean transverse magnetoresistance at 100 T nm by a median 0.3% of itself and up to 20%, where it's over 0.001%. HSE06's k-mesh is twice as coarse as the others', and neither it nor the phonons' meshes were tested.", "lab_check": "Our Hall coefficients missed their lab check, which was fixed beforehand for equal paths. In 15 nonmagnetic compounds at room temperature, two of them silicides and none an aluminide, the main method's differed from the measured ones by a median 59%, with one sign wrong, and 5 of 14 elements' signs were wrong too. For equal times the compounds' differed by 57%, with no sign wrong. With the phonons' own scattering they differed by 39%, with no sign wrong, in the 14 that gave a value. Most of the measurements are of films or were read off figures, and three doubtful ones were left out. Other studies of three of our worst misses, which we looked for only afterwards, differ from those used by up to tenfold and lie nearer to ours, so these figures may overstate our errors up to twofold.", "doubts": ["Some of these results are doubtful; see the notes after them."], "with_the_phonons'_scattering": "Its phonons weren't calculated, so its stability is unchecked too.", "Hall_coefficient_at_295_K_for_assumed_scattering_1e-10_m3_C": {"r²SCAN": {"equal_mean_free_paths": {"field along a": 3.37, "field along c": -6.73, "mean": 0.005}, "equal_relaxation_times": {"field along a": 4.67, "field along c": -4.22, "mean": 1.7}}, "PBEsol": {"equal_mean_free_paths": {"field along a": 3.56, "field along c": -6.41, "mean": 0.238}, "equal_relaxation_times": {"field along a": 4.92, "field along c": -3.27, "mean": 2.19}}, "LAK": {"equal_mean_free_paths": {"field along a": 3.3, "field along c": -6.9, "mean": -0.1}, "equal_relaxation_times": {"field along a": 4.59, "field along c": -4.73, "mean": 1.48}}, "HSE06": {"equal_mean_free_paths": {"field along a": 3.68, "field along c": -7.76, "mean": -0.132}, "equal_relaxation_times": {"field along a": 4.87, "field along c": -6.25, "mean": 1.16}}}, "its_mean_for_equal_paths": {"sign": "The methods disagree on its sign.", "range_across_methods_1e-10_m3_C": 0.37, "as_percent_of_their_mean_size": 310.0, "equal_times_give_the_opposite_sign_in": ["LAK", "HSE06"]}, "by_band_in_r²SCAN_for_equal_paths": {"about": "The bands near the Fermi level, upwards in energy, but for those with next to no part. Two that a screw axis sticks together on a face of the zone count as one.", "bands": [{"percent_of_the_conductivity": 2.8, "part_of_the_mean_Hall_coefficient_1e-10_m3_C": 0.86}, {"percent_of_the_conductivity": 92.5, "part_of_the_mean_Hall_coefficient_1e-10_m3_C": 2.51}, {"percent_of_the_conductivity": 4.8, "part_of_the_mean_Hall_coefficient_1e-10_m3_C": -3.36}]}, "magnetoresistance": {"about": "The rise of the resistivity in a field, in % and to no finer than 0.001, for equal paths. It depends only on the field times the path. A mean is over fields and currents along x, y and z. These values have no lab check.", "transverse_mean": {"r²SCAN": {"100 T nm": 1.7, "1000 T nm": 29.0}, "PBEsol": {"100 T nm": 1.7, "1000 T nm": 30.0}, "LAK": {"100 T nm": 1.6, "1000 T nm": 29.0}, "HSE06": {"100 T nm": 1.7, "1000 T nm": 28.0}}, "longitudinal_mean": {"r²SCAN": {"100 T nm": 0.95, "1000 T nm": 19.0}, "PBEsol": {"100 T nm": 0.97, "1000 T nm": 18.0}, "LAK": {"100 T nm": 0.95, "1000 T nm": 19.0}, "HSE06": {"100 T nm": 1.0, "1000 T nm": 19.0}}, "in_r²SCAN_at_100_T_nm": {"field along x": {"current along x": 1.2, "current along y": 2.2, "current along z": 1.0}, "field along y": {"current along x": 2.2, "current along y": 1.2, "current along z": 1.0}, "field along z": {"current along x": 1.7, "current along y": 1.7, "current along z": 0.38}}}, "Fermi_surface": {"r²SCAN": {"rho_lambda_1e-16_ohm_m2": {"along a": 22.9, "along c": 20.6, "mean": 22.1}, "mean_speed_1e5_m_s": 5.02, "ballistic_conductance_1e15_S_m2": {"(001)": 0.361, "(100)": 0.342, "(110)": 0.319, "(101)": 0.347, "(111)": 0.343}}, "PBEsol": {"rho_lambda_1e-16_ohm_m2": {"along a": 23.1, "along c": 20.3, "mean": 22.1}, "mean_speed_1e5_m_s": 4.68, "ballistic_conductance_1e15_S_m2": {"(001)": 0.365, "(100)": 0.338, "(110)": 0.317, "(101)": 0.348, "(111)": 0.344}}, "LAK": {"rho_lambda_1e-16_ohm_m2": {"along a": 23.0, "along c": 20.6, "mean": 22.1}, "mean_speed_1e5_m_s": 5.21, "ballistic_conductance_1e15_S_m2": {"(001)": 0.361, "(100)": 0.34, "(110)": 0.317, "(101)": 0.346, "(111)": 0.342}}, "HSE06": {"rho_lambda_1e-16_ohm_m2": {"along a": 24.6, "along c": 20.0, "mean": 22.9}, "mean_speed_1e5_m_s": 5.86, "ballistic_conductance_1e15_S_m2": {"(001)": 0.362, "(100)": 0.322, "(110)": 0.3, "(101)": 0.343, "(111)": 0.336}}}, "at_0_K": {"Hall_coefficient_1e-10_m3_C": {"r²SCAN": {"equal_mean_free_paths": {"field along a": 2.4, "field along c": -9.28, "mean": -1.49}, "equal_relaxation_times": {"field along a": 4.06, "field along c": -5.35, "mean": 0.924}}}, "largest_change_of_a_component_with_finer_meshes_and_sheets_in_r²SCAN": {"equal_mean_free_paths": {"1e-10_m3_C": 0.033, "percent_of_the_largest_component": 0.4}, "equal_relaxation_times": {"1e-10_m3_C": 0.01, "percent_of_the_largest_component": 0.2}}}, "copper_calculated_likewise": {"Hall_coefficient_at_295_K_1e-10_m3_C": {"with_the_phonons'_scattering": {"r²SCAN": -0.399, "PBEsol": -0.389, "RPBE": -0.477}, "equal_mean_free_paths": {"r²SCAN": -0.357, "PBEsol": -0.358, "LAK": -0.35, "HSE06": -0.375}, "equal_relaxation_times": {"r²SCAN": -0.452, "PBEsol": -0.453, "LAK": -0.444, "HSE06": -0.472}}, "transverse_magnetoresistance_at_100_T_nm_percent": {"r²SCAN": 0.027, "PBEsol": 0.027, "LAK": 0.027, "HSE06": 0.028}}, "structure_in_r²SCAN": {"conventional_cell": {"lengths_A": [6.5849, 6.5849, 3.9966], "angles_deg": [90.0, 90.0, 90.0]}, "primitive_vectors_A": [[6.5849, 0.0, 0.0], [0.0, 6.5849, 0.0], [0.0, 0.0, 3.9966]], "fractional_sites": [["Sc", 0.1758, 0.6758, 0.0], ["Sc", 0.8242, 0.3242, 0.0], ["Sc", 0.3242, 0.1758, 0.0], ["Sc", 0.6758, 0.8242, 0.0], ["Al", 0.0, 0.0, 0.5], ["Al", 0.5, 0.5, 0.5], ["Si", 0.3739, 0.8739, 0.5], ["Si", 0.6261, 0.1261, 0.5], ["Si", 0.1261, 0.3739, 0.5], ["Si", 0.8739, 0.6261, 0.5]]}, "notes_on_the_results": {"doubts": ["In HSE06 the program warned of a possible lower state, with a gap or unpaired spins, though true metals can get that warning too. None was searched for.", "In r²SCAN its bands' parts of the mean Hall coefficient for equal paths nearly cancel, so unequal scattering could change even its sign."]}, "run_times": ["r²SCAN relaxation of the crystal, with a search for lower electronic states, in our DFT code (10 atoms): 80 s on 32 vCPUs (AMD EPYC 9755).", "r²SCAN Fermi sheets at 295 K, with their orbits in a magnetic field, in our DFT code (10 atoms): 226 s on 16 vCPUs (AMD EPYC 9755).", "r²SCAN Fermi sheets at 0 K, with their orbits in a magnetic field, in our DFT code, 2 runs (10 atoms): 19 to 51 s each on 16 vCPUs (Intel Xeon).", "PBEsol Fermi sheets at 295 K, with their orbits in a magnetic field, in our DFT code (10 atoms): 125 s on 16 vCPUs (Intel Xeon).", "LAK Fermi sheets at 295 K, with their orbits in a magnetic field, in our DFT code (10 atoms): 56 s on 16 vCPUs (AMD EPYC).", "HSE06 Fermi sheets at 295 K, with their orbits in a magnetic field, in our DFT code (10 atoms): 180 s on 16 vCPUs (Intel Xeon)."]}